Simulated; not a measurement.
{"formula": "Gd2Ni7", "space_group": "R-3m", "property": "magnetic ground state among collinear orders", "method": {"name": "r²SCAN", "program": "dft", "known_error": "On metals of V to Ni other than oxides and halides in our tests, it told rightly whether a magnet has a net moment or is an antiferromagnet in 82 of 96, made strong magnets' net moments 14% too large on average, and gave moments to 13 of 22 that have no magnetic order."}, "notes": ["The moments are spins alone, and a site's is that within a sphere whose radius is about 0.4 of its atom's shortest bond.", "A label such as Gd1 counts that element's sites, in the structure's order.", "The polarisation is averaged over about 0.1 eV.", "Moments that are too large can reverse the polarisation's sign, as they do in iron.", "In our tests r²SCAN made most magnetic metals' net moments too large, a few by over half. A weak moment can be several times too large, and even a large one may not be real."], "caution": "Some of these results are doubtful; see the notes after them.", "values": {"magnetic_order": "ferrimagnetic", "kind_of_order_is_decided_in_this_method": true, "net_moment_μB_per_formula_unit": 12.52, "magnetisation_T": 1.17, "site_moments_μB": {"Gd1": 7.11, "Gd2": 7.11, "Ni1": -0.21, "Ni2": -0.41, "Ni3": -0.39, "Ni4": -0.52, "Ni5": -0.33}, "spin_polarisation_at_fermi_level_percent": 51, "list_of_orders": [{"order": "the ground state's order (spins opposed in none of the Ni5–Ni5 pairs at 4.38 Å, none of the Gd1–Gd1 pairs at 3.17 Å, none of the Gd1–Gd2 pairs at 3.47 Å and all of the Gd1–Ni5 pairs at 2.81 Å)", "energy_meV_per_magnetic_atom": -30}, {"order": "spins opposed in all of the Ni5–Ni5 pairs at 4.38 Å, all of the Gd1–Gd1 pairs at 3.17 Å, none of the Gd1–Gd2 pairs at 3.47 Å and all of the Gd1–Ni5 pairs at 2.81 Å", "energy_meV_per_magnetic_atom": -22}, {"order": "spins opposed in none of the Ni5–Ni5 pairs at 4.38 Å, all of the Gd1–Gd1 pairs at 3.17 Å, half of the Gd1–Gd2 pairs at 3.47 Å and half of the Gd1–Ni5 pairs at 2.81 Å", "energy_meV_per_magnetic_atom": -17.6}, {"order": "parallel spins (0.3 μB on only 54% of the Ni)", "energy_meV_per_magnetic_atom": 0}]}, "measured": ["The measured magnetic order is ferrimagnetic, in a sample that was 37% the hexagonal polytype, at 4 K, by magnetisation measurements, on a polycrystal (Paul-Boncour et al., arXiv:2502.02203, 2025).", "A real order can be non-collinear, or repeat over a longer distance than any of the few arrangements that are calculated.", "Measured on Gd2Ni7 (phase not stated): saturation moment per atom 1.406 μB.", "Measured on Gd2Ni7 (phase not stated): saturation moment per atom 1.406 μB (probably not fully saturated)."], "structure": {"cell": {"a": 4.909, "c": 36.001}, "sites": [["Gd", "6c", 0, 0, 0.3531], ["Gd", "6c", 0, 0, 0.4494], ["Ni", "3a", 0, 0, 0], ["Ni", "6c", 0, 0, 0.1121], ["Ni", "6c", 0, 0, 0.2216], ["Ni", "9d", 0.5, 0, 0.5], ["Ni", "18h", 0.1666, 0.8334, 0.7243]], "relaxed_in": "r²SCAN", "starting_structure": "a measured one from the Crystallography Open Database"}, "ground_state": {"method": "r²SCAN", "program": "dft", "energy_above_hull_meV_per_atom": 0}, "notes_on_the_results": {"notes": ["By their coarse meshes of k-points, the list's energies can be several meV off.", "Spins are parallel out to 2.45 Å, and opposed in all of the Gd2–Ni4 pairs at 3.06 Å and in none of the Gd1–Gd1 pairs at 3.17 Å.", "This is the lowest state found from 25 collinear starts. The list's distances and energies, per magnetic atom, are from rougher runs with fewer k-points, on the structure relaxed from parallel spins. With the full k-points, and relaxed only where that promised a gain, this state lies 30 meV per magnetic atom below parallel spins. The list leaves out further states, from −16.4 up. The atoms that count as magnetic here are all of the Gd and 21% of the Ni."]}}